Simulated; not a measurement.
{"formula": "C12H16Br2", "space_group": "P2_1/c", "property": "Bader charges", "method": {"name": "r²SCAN+rVV10, with Bader's analysis of the density", "program": "our DFT code", "known_error": "In our tests on over 100 crystals, our DFT code's and VASP's mean charges of an element differed by 0.01 e in the median, and by about 0.3 e at most, in perchlorates, where our DFT code's match a calculation with all the electrons."}, "notes": ["Sites are numbered by element in the order of the structure's list, and are given only where an element's atoms differ by 0.05 e or more.", "A Bader charge is not an oxidation state: in a salt it's usually smaller, and in an alloy it also counts how the atoms share the space.", "Our own script averages the atoms' charges, and gives any maximum of the density on a bond between two like atoms of a non-metal or metalloid to those atoms.", "The remaining notes are on the crystal's structure and ground state.", "In a crystal of molecules, the gap in r²SCAN+rVV10 was typically 35 to 45% narrower than by G₀W₀ in our tests."], "structure": {"cell": {"a": 7.889, "b": 4.267, "c": 16.49, "beta": 94.16}, "sites": [["C", "4e", 0.0549, 0.0469, 0.4212], ["C", "4e", 0.0959, 0.6848, 0.0552], ["C", "4e", 0.1046, 0.0897, 0.3355], ["C", "4e", 0.1537, 0.6338, 0.9776], ["C", "4e", 0.1935, 0.6027, 0.6124], ["C", "4e", 0.3216, 0.73, 0.4579], ["H", "4e", -0.0077, 0.0927, 0.2928], ["H", "4e", 0.1172, 0.4897, 0.656], ["H", "4e", 0.1867, 0.5984, 0.8171], ["H", "4e", 0.1736, 0.3091, 0.3273], ["H", "4e", 0.267, 0.0725, 0.0828], ["H", "4e", 0.3123, 0.4779, 0.4458], ["H", "4e", 0.3719, 0.6598, 0.9052], ["H", "4e", 0.416, 0.7605, 0.509], ["Br", "4e", 0.3696, 0.6641, 0.1832]], "relaxed_in": "r²SCAN+rVV10", "starting_structure": "a measured one from the Crystallography Open Database"}, "values": {"mean_charges_e": {"C": -0.02, "H": 0.04, "Br": -0.19}, "charges_of_unlike_sites_e": {"H1": 0.02, "H2": 0.07, "H3": 0.03, "H4": 0.03, "H5": 0.09, "H6": 0.03, "H7": 0.04, "H8": 0.03}, "mean_basin_volumes_Å3": {"C": 9.2, "H": 6.0, "Br": 35.3}}, "ground_state": {"method": "r²SCAN+rVV10", "program": "our DFT code", "energy_above_hull_meV_per_atom": 72, "magnetic_order": "none"}, "notes_on_the_results": {"notes": ["The remaining notes are on the crystal's structure and ground state.", "Its volume ends 6% smaller than in the measured structure from which it began. The calculation leaves out thermal and zero-point expansion."]}, "run_times": {"this_property": ["Our DFT code, r²SCAN+rVV10 single point with Bader charges (60 atoms, 80 k-points): 12 s on 16 vCPUs (AMD EPYC)."]}}